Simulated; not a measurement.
{"formula": "CaBe2N2", "space_group": "I4/mcm", "property": "dielectric response", "method": {"name": "r²SCAN perturbation theory, at 0 K", "program": "dft", "known_error": "In our tests against measurements, in r²SCAN, electronic permittivities of main-group and closed-shell compounds were typically 4% too high (65 crystals), and static ones under 20 were 4% off (85, mostly measured at room temperature)."}, "notes": ["The indices and the reflectance, at normal incidence, hold well below the gap and above the vibrations, and the polarisability is by Clausius and Mossotti's relation. A single permittivity is a mean over directions, and the single index and the reflectance follow from the mean electronic permittivity. The principal indices are listed lowest first, and the birefringence is their spread.", "Tensors have x along a and y in the plane of a and b, and a Born tensor is that of the atom at its site's listed position, with a row for each direction of the field.", "The listed frequencies are harmonic, at Γ and transverse, with each degenerate set given once. Stability away from Γ wasn't calculated.", "The remaining notes are on the crystal's structure and ground state.", "The gap in r²SCAN is typically 20 to 30% too narrow, by our tests."], "values": {"static_permittivity": 14.0, "electronic_permittivity": 4.77, "ionic_permittivity": 9.22, "refractive_index": 2.19, "principal_refractive_indices": [2.172, 2.172, 2.211], "birefringence": 0.039, "reflectance_below_the_gap": 0.138, "electronic_polarisability_Å3_per_formula_unit": 6.97, "static_permittivity_tensor": [[11.5, 0, 0], [0, 11.5, 0], [0, 0, 19.0]], "electronic_permittivity_tensor": [[4.72, 0, 0], [0, 4.72, 0], [0, 0, 4.89]], "born_charges_e": [{"site": "Ca", "mean": 2.3, "tensor": [[2.1, 0, 0], [0, 2.1, 0], [0, 0, 2.7]]}, {"site": "Be", "mean": 1.54, "tensor": [[1.97, 0.11, 0], [0.11, 1.97, 0], [0, 0, 0.67]]}, {"site": "N", "mean": -2.68, "tensor": [[-3.02, -0.37, 0], [-0.37, -3.02, 0], [0, 0, -2.02]]}], "infrared_active_frequencies_cm-1": [194, 247, 609, 641, 866, 969], "permittivity_that_each_adds": [4.42, 3.03, 0.28, 0.25, 0.1, 1.14], "other_optical_frequencies_cm-1": [146, 189, 205, 236, 272, 545, 610, 617, 681, 726, 735, 869, 1092, 1112], "highest_polar_longitudinal_frequency_cm-1": 1152}, "structure": {"cell": {"a": 5.534, "c": 6.843}, "sites": [["Ca", "4a", 0, 0, 0.25], ["Be", "8h", 0.1259, 0.6259, 0], ["N", "8h", 0.3305, 0.8305, 0]], "relaxed_in": "r²SCAN", "starting_structure": "a measured one from the Crystallography Open Database"}, "ground_state": {"method": "r²SCAN", "program": "dft", "energy_above_hull_meV_per_atom": 0, "magnetic_order": "none"}, "notes_on_the_results": {"notes": ["Of the 9.22 that the ions add to the mean permittivity, 4.42 comes from the vibration at 194 cm⁻¹ (kinetic energy 51% Ca and 43% N), 3.03 from that at 247 cm⁻¹ (52% Ca, 34% N and 14% Be) and 1.14 from that at 969 cm⁻¹ (50% N and 50% Be). The polar vibrations' mean frequency, weighted by what each adds and taken over inverse squares, is 233 cm⁻¹.", "The lowest optical vibration's kinetic energy is 91% Ca, and the highest one's 66% Be and 34% N.", "The structure's symmetry forbids piezoelectricity."]}, "run_times": {"this_property": ["r²SCAN DFPT Γ-point phonons, permittivity and Born charges with their ground state (10 atoms, 5×5×5 k-mesh, further k-points of its own for the field's response): 11 s on 16 vCPUs (AMD EPYC)."]}}